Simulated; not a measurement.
{"formula": "Na4Sn2Si3O12", "space_group": "R-3c", "property": "band gap", "method": {"name": "HSE06, without phonons or spin–orbit coupling, but for the values that name the coupling", "program": "dft", "known_error": "In our tests on crystals other than halides to which it gave 4 to 6 eV, HSE06 missed 14 measured band gaps by 0.4 eV on average, nearly always too narrow, and 28 edges of absorption by as much, either way."}, "notes": ["The change that spin–orbit coupling makes to the gap is from HSE06 made self-consistent with it."], "structure": {"cell": {"a": 9.07, "c": 21.816}, "sites": [["Na", "6b", 0, 0, 0], ["Na", "18e", 0.3686, 0, 0.25], ["Sn", "12c", 0, 0, 0.1456], ["Si", "18e", 0.7054, 0, 0.25], ["O", "36f", 0.0203, 0.1839, 0.4157], ["O", "36f", 0.024, 0.2066, 0.689]], "relaxed_in": "r²SCAN", "starting_structure": "a calculated one from the Materials Project"}, "values": {"band_gap_eV": 5.22, "gap_type": "direct", "valence_top_at": "Γ", "conduction_bottom_at": "Γ", "least_direct_gap_eV": 5.22, "band_gap_with_spin_orbit_eV": 5.22, "least_direct_gap_with_spin_orbit_eV": 5.22}, "ground_state": {"method": "r²SCAN", "program": "dft", "energy_above_hull_meV_per_atom": 5, "band_gap_eV": 4.11, "band_gap_with_spin_orbit_eV": 4.11, "magnetic_order": "none"}, "run_times": {"this_property": ["HSE06 single point with band energies (42 atoms, 16 k-points, bands at 2 k-points): 42 s on 16 vCPUs (AMD EPYC).", "HSE06 single point (42 atoms, 2×2×2 k-mesh): 16 s on 16 vCPUs (AMD EPYC).", "HSE06+SOC single point (42 atoms, 2×2×2 k-mesh): 62 s on 32 vCPUs (AMD EPYC).", "Together these used 49 vCPU-minutes."]}}